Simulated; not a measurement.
{"formula": "CoIr3", "space_group": "P4/mmm", "property": "magnetocrystalline anisotropy and orbital moments", "method": {"name": "r²SCAN with spin–orbit coupling, in the projected form, by second variation, summed by tetrahedra", "program": "dft", "known_error": "On 20 ferromagnetic metals in our tests, given their measured structures and orders, it had the measured easy direction for 16 and the anisotropy constant within a factor of two for 10, but another order can reverse its sign. r²SCAN has no unique form for spins that can tilt. On 60 random magnets with small cells, in the DFT code but with smearing, older PAW data and coarser k-meshes, the spin–orbit part in its multicollinear form, which we trust less, differed from the projected form's by a median of 21%, and had the other sign for 6. In the projected form, second variation came within 10% of self-consistent runs for 56 of the 58 of those that had both."}, "notes": ["The anisotropy field is 2K/M, the magnetic hardness is √(K/μ₀M²), and the bound on the energy product is for a coercivity as large as that field.", "With so heavy an element, second variation can be a third off a self-consistent result.", "The anisotropy is for 0 K, and includes the dipolar energy. We haven't tested the orbital moments against measurements.", "An element's sites are numbered as they come in the structure.", "The remaining notes are on the crystal's structure and ground state.", "r²SCAN puts the magnetic metals Cr, Fe and Co too low in energy beside many of their compounds, so one that has been made can seem unstable, most of all where that element is among its competing phases.", "r²SCAN can give a metal moments that are too large, or that the real one lacks, and can choose the wrong order."], "caution": "The crystal's structure or ground state is in some doubt; see the notes after the results.", "structure": {"cell": {"a": 2.698, "c": 7.382}, "sites": [["Co", "1a", 0, 0, 0], ["Ir", "1b", 0, 0, 0.5], ["Ir", "2h", 0.5, 0.5, 0.2401]], "relaxed_in": "r²SCAN", "starting_structure": "a calculated one from the Alexandria database"}, "values": {"anisotropy_constant_MJ_per_m3": 6.39, "anisotropy_energy_meV_per_magnetic_atom": 2.1, "easy_axis": "c", "direction_is_clear_of_the_k_point_error": true, "anisotropy_field_T": 38, "magnetic_hardness_parameter": 6.63, "bound_on_the_energy_product_kJ_per_m3": 36, "spin_magnetisation_T": 0.43, "orbital_moments_μB": {"spins along c": {"Co": 0.085, "Ir1": 0.027, "Ir2": 0.023}, "spins along a": {"Co": 0.089, "Ir1": 0.009, "Ir2": 0.006}}}, "ground_state": {"method": "r²SCAN", "program": "dft", "energy_above_hull_meV_per_atom": 30, "magnetic_order": "ferromagnetic"}, "notes_on_the_results": {"notes": ["Spin–orbit coupling is added to the collinear state by second variation. In r²SCAN the spin moments within atomic spheres are Co 1.90, Ir1 −0.18, Ir2 0.18 μB.", "The easy axis is c. Spins at right angles to it, along a, cost 2.14 meV per magnetic atom more, so K = 6.39 MJ/m³, to within about 0.16 from the k-points and how they are summed.", "In meV per magnetic atom, the energy along a less that along c is made of +2.09 from spin–orbit coupling in second variation with smearing, +0.09 from removing the smearing and −0.04 from the dipolar fields between the atoms (without a sample's shape). Half the change in each element's spin–orbit energy is Co −0.55, Ir +2.45. That splits what two elements cause together equally between them, and would add up to the first part if second order were exact.", "Orbital moments are means over a site's atoms, projected on orthogonalised (Löwdin) atomic orbitals, in second variation, and positive where parallel to the atom's spin.", "The dipolar part is summed over the spin density of the run without spin–orbit coupling. It leaves out each atom's field on itself, taking an atom to be all the points that lie nearest to it.", "In its projected form, r²SCAN sees the spin density only along the direction that is being tested, so a tilt of the spins away from that direction has no exchange field.", "The finest k-mesh has 26,460 points. The directions' energies are summed on it by tetrahedra, which have no smearing but converge more slowly with the k-mesh. The density, the spin and orbital moments and the elements' shares have a Gaussian smearing of 0.1 eV. The PAW data and the cutoff, of 627 eV, are the defaults of the DFT code.", "The remaining notes are on the crystal's structure and ground state.", "Another structure of this formula, one built by analogy with a form of NiIr₃, in space group I4/mmm, lies 27 meV per atom below the crystal."]}, "run_times": {"this_property": ["r²SCAN single point (4 atoms, 980 k-points, spin-polarised): 17 s on 4 vCPUs (Intel Xeon).", "NumPy and SciPy, dipolar sum over the spin density: 1 s on 4 vCPUs (Intel Xeon).", "r²SCAN single point with force-theorem magnetic anisotropy, continued from the converged state, 2 runs (4 atoms, 980 k-points, spin-polarised): 1.9 min (7,840-point k-mesh for the non-self-consistent bands) and 3.9 min (26,460-point k-mesh for the non-self-consistent bands) on 4 vCPUs (Intel Xeon).", "Together these used 24 vCPU-minutes."]}}